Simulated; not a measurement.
{"molecule": "Se(SiMe3)", "what": "The cross section and rate for the ionisation of (trimethylsilyl)selenium by electrons, with its polarisability, in the gas", "formula": "C3H9SeSi", "ligands": {"SiMe3": "trimethylsilyl"}, "about": "Each species is calculated as one molecule in vacuum, in its lowest form found. Molecules are chosen to fill series, and some have never been made.", "series": ["The ions of M(SiMe3), in the gas", "The ions of SeX, in the gas"], "method": {"structure": "The lowest form found of the neutral, a doublet, from starts that the learned potential OrbMol-v2 proposed. It was relaxed in ωB97X-D3(BJ), in PySCF.", "cross_section": "The binary-encounter-Bethe (BEB) model of Kim and Rudd (Phys. Rev. A 50, 3954), a formula with no fitted constant, on the binding and kinetic energies of Hartree–Fock orbitals from PySCF 2.15.1. Those are in def2-TZVP. The level with the largest share (95%) of the orbital that ωB97X-D3(BJ)'s ion lacks is moved to ωB97M-V's vertical ionisation energy, as is any that lies above that, and the others keep Hartree–Fock's energies, which are often too deep. The rates depend strongly on those levels, so they're rougher than the peak. It's the total over all the ions that a collision gives, but leaves out excitation followed by autoionisation. Orbitals of like energies are listed together. Atoms beyond Ne have that basis uncontracted, and SBKJC core potentials, after Huo and Kim (Chem. Phys. Lett. 319, 576). Ionisation from those cores is left out.", "on_G₀W₀'s_levels": "The same sum, on ωB97X-D3(BJ)'s orbitals in that basis, with their binding energies from PySCF's G₀W₀ (density-fitted, by analytic continuation), and with no level moved. Each estimates a band of the photoelectron spectrum, without spin–orbit coupling, though beyond about 20 eV a real band often breaks up into satellites. Levels that DFT puts deeper than 40 eV only keep DFT's energies, and are marked so. A level's make-up is Löwdin's, in the free atoms' orbitals. Each spin has levels of its own, which only roughly stand for the ion's multiplets.", "dipole_and_polarisability": "ωB97M-V without its VV10 term, in PySCF, with all electrons in x2c-TZVPPall and diffuse functions. The polarisability is the electronic part alone, from the dipole in small static fields."}, "checks_against_measurements": ["On 13 measured peak cross sections of main-group molecules (etchants, CO2 and halides of Si, Ga, Ge and Sn), BEB on Hartree–Fock's levels is off by a mean of 1.54 Å² (20.6%), and it misses the limits that were set beforehand (20% in values, 50% in their differences, and 85% of those with the right sign). Its mean signed error is -9.8%, and its largest is 3.71 Å². Its differences between related molecules are 38% off, and 10 of the 11 that are clearly not zero have the right sign. On those 13, BEB on G₀W₀'s levels is off by 22.7%, and misses the limits too. On 7 more (alcohols, oxides of nitrogen and C2H2), which are too few to judge, the two are off by 12.5% and 20.6%, or 16.1% and 19.5% with a rough value for SiMe4.", "The rates, and the cross sections away from the peak, aren't checked.", "On 240 measured photoelectron bands up to 20 eV, of 50 small closed-shell molecules with no metal (matched in order), G₀W₀ is off by a mean of 0.24 eV (1.6%) and at most 1.0 eV, which passes the limit of 3% that was set beforehand. On 58 measured first bands of closed shells, many with heavy atoms, G₀W₀ is off by a mean of 0.15 eV (1.3%) and at most 0.5 eV, which passes the limit of 3% that was set beforehand. Radicals' aren't checked.", "On 16 measured polarisabilities (of hydrides, halides, three metallocenes and OsO4), ωB97M-V is off by a mean of 0.31 Å³ (3.6%), which passes the limit of 6% that was set beforehand, as do its trends. It had no case like this one, so this counts as unchecked."], "vertical_ionisation_energy_eV": {"ωB97M-V": 8.68, "PBE0-D3(BJ)": 8.56, "r²SCAN-D4": 8.53, "B2GP-PLYP-D3(BJ)": 8.65, "CCSD(T)": 8.72}, "Hartree–Fock_orbitals_[binding_eV,kinetic_eV,electrons]": [[9.0, 16.1, 1, "moved to the ionisation energy"], [9.5, 16.6, 1], [10.9, 19.4, 2], [11.1, 19.2, 1], [12.2, 27.6, 3], [12.4, 25.2, 1], [14.6, 26.7, 2], [15.0, 25.5, 4], [15.6, 23.5, 6], [17.0, 19.5, 2], [22.6, 12.6, 1], [24.9, 15.1, 1], [25.3, 33.0, 4], [26.7, 25.9, 2], [305.0, 435.9, 6]], "BEB_cross_section_Å²": {"10 eV": 0.238, "12 eV": 0.939, "15 eV": 2.67, "20 eV": 6.52, "30 eV": 11.6, "50 eV": 15.4, "70 eV": 15.9, "100 eV": 15.1, "200 eV": 11.5, "500 eV": 6.54, "1000 eV": 3.91}, "its_peak": {"eV": 66, "Å²": 15.9}, "BEB_rate_coefficient_for_Maxwellian_electrons_m³_per_s": {"kT = 2 eV": {"value": 5.2e-16, "with_the_methods'_highest_and_lowest_ionisation_energies": [5.1e-16, 5.4e-16]}, "kT = 3 eV": {"value": 3.9e-15, "with_the_methods'_highest_and_lowest_ionisation_energies": [3.9e-15, 4e-15]}, "kT = 5 eV": {"value": 2.4e-14, "with_the_methods'_highest_and_lowest_ionisation_energies": [2.4e-14, 2.4e-14]}, "kT = 10 eV": {"value": 1.2e-13, "with_the_methods'_highest_and_lowest_ionisation_energies": [1.2e-13, 1.2e-13]}}, "on_G₀W₀'s_levels": {"G₀W₀_levels_[binding_eV,kinetic_eV,electrons,make-up]": [[8.7, 16.7, 1, "92% Se 4p"], [9.1, 17.2, 1, "91% Se 4p"], [10.1, 19.4, 1, "83% Se 4p"], [10.4, 19.7, 1, "61% Se 4p"], [10.7, 19.9, 1, "61% Se 4p"], [11.4, 28.0, 3, "65% C 2p"], [11.6, 26.3, 1, "57% C 2p"], [13.8, 27.4, 2, "59% C 2p, 39% H 1s"], [14.1, 26.0, 4, "59% C 2p, 37% H 1s"], [14.7, 23.7, 6, "58% C 2p, 33% H 1s"], [15.7, 19.7, 2, "49% C 2p, 22% Si 3s"], [20.3, 14.0, 1, "73% Se 4s"], [21.4, 17.0, 1, "67% Se 4s"], [22.3, 33.9, 4, "52% C 2s, 37% H 1s"], [23.3, 23.1, 1, "38% C 2s, 25% H 1s"], [23.3, 25.9, 1, "44% C 2s, 29% H 1s"], [279.1, 435.5, 6, "99% C 1s", "DFT's"]], "BEB_cross_section_Å²": {"10 eV": 0.277, "12 eV": 1.27, "15 eV": 3.42, "20 eV": 7.78, "30 eV": 13.5, "50 eV": 17.3, "70 eV": 17.7, "100 eV": 16.7, "200 eV": 12.6, "500 eV": 7.1, "1000 eV": 4.23}, "its_peak": {"eV": 64, "Å²": 17.7}, "BEB_rate_coefficient_for_Maxwellian_electrons_m³_per_s": {"kT = 2 eV": 6.6e-16, "kT = 3 eV": 4.8e-15, "kT = 5 eV": 2.9e-14, "kT = 10 eV": 1.4e-13}, "agreement": "Its first level, at 8.70 eV, is 1% above ωB97M-V's vertical ionisation energy without its spin–orbit shift. Its peak is 11% above that on Hartree–Fock's levels, and its rate at kT = 3 eV is 24% above theirs."}, "in_ωB97M-V": {"dipole_moment_D": 1.99, "mean_polarisability_Å³": 13.9}, "atoms_in_ωB97X-D3(BJ)_Å": "Se 0.000 0.000 0.000; C -1.893 2.090 -1.905; Si -2.038 0.915 -0.461; C -2.680 1.816 1.043; C -3.133 -0.540 -0.889; H -1.523 1.566 -2.800; H -2.875 2.534 -2.140; H -1.194 2.910 -1.678; H -2.779 1.130 1.898; H -3.669 2.258 0.834; H -1.999 2.630 1.337; H -3.211 -1.244 -0.046; H -2.750 -1.086 -1.764; H -4.147 -0.177 -1.128", "run_times": ["ωB97X-D3(BJ) relaxations of a neutral species, with its vibrations, and its single points in four functionals and with spin–orbit coupling, and its ions at that structure, its Hartree–Fock orbitals and its dipole in small fields, in PySCF (14 atoms): 831 s on 8 vCPUs (AMD EPYC).", "ωB97X-D3(BJ) single points of a neutral and its cation, with the neutral's Hartree–Fock orbitals and G0W0 levels, in PySCF (14 atoms): 141 s on 4 vCPUs (AMD EPYC)."]}